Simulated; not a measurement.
{"formula": "Sr2Cu2CoAlO7", "space_group": "Ima2", "property": "band gap", "method": {"name": "HSE06, without phonons or spin–orbit coupling", "program": "dft", "known_error": "In our tests on 44 magnetic insulators of 3d metals, HSE06 missed the measured gap, mostly an edge of absorption, by 0.7 eV on average, and was usually too wide."}, "notes": ["Excitations within a partly filled d shell can absorb light far below this gap.", "Coordinates of k are in the reciprocal axes of the conventional cell.", "The remaining notes are on the crystal's structure and ground state.", "r²SCAN binds monovalent Cu in oxides too weakly against divalent Cu and the metal, by about 0.1 eV for each Cu atom in our test against measurement. So it makes Cu₂O unstable against CuO and Cu, though the real one is stable.", "r²SCAN+U can choose the wrong magnetic order, or give one to a crystal that really has none."], "caution": "The crystal's structure or ground state is in some doubt; see the notes after the results.", "values": {"band_gap_eV": 3.31, "gap_type": "direct", "valence_top_at": "zone-boundary point k = (0, 0.5, 0.5)", "conduction_bottom_at": "zone-boundary point k = (0, 0.5, 0.5)", "least_direct_gap_eV": 3.31, "sizes_of_the_largest_moments_within_atomic_spheres_μB": {"Co": 2.85, "Cu": 0.7, "O": 0.22}}, "structure": {"cell": {"a": 22.695, "b": 5.323, "c": 5.274}, "sites": [["Sr", "8c", 0.1498, 0.0096, 0], ["Cu", "8c", 0.0596, 0.5006, 0.0069], ["Co", "4b", 0.25, 0.5609, 0.9636], ["Al", "4a", 0, 0, 0.0064], ["O", "4b", 0.25, 0.6064, 0.6034], ["O", "8c", 0.0542, 0.1786, 0.1856], ["O", "8c", 0.0548, 0.6777, 0.3298], ["O", "8c", 0.1725, 0.0242, 0.5145]], "relaxed_in": "r²SCAN+U (U = 2.3 eV on Co)", "starting_structure": "a calculated one from the Materials Project"}, "ground_state": {"method": "r²SCAN+U", "program": "dft", "energy_above_hull_meV_per_atom": 87, "band_gap_eV": 1.31, "magnetic_order": "antiferromagnetic"}, "notes_on_the_results": {"notes": ["The remaining notes are on the crystal's structure and ground state.", "One compound that might be among its lowest competing phases, Cu₅Co₁₉O₃₂ (structure by analogy, space group R3m, with 56 atoms in its primitive cell), went uncalculated, so the energy above the hull may be too low."]}, "run_times": {"this_property": ["HSE06 single point with band energies (26 atoms, 25 k-points, bands at 7 k-points, spin-polarised): 1.8 min on 16 vCPUs (AMD EPYC)."]}}